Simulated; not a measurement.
{"formula": "YScZnGa", "space_group": "F-43m", "property": "orbital make-up of the electronic states", "method": {"name": "r²SCAN, with Löwdin's projections of the states", "program": "our DFT code", "known_error": "In our tests on 61 crystals, our DFT code and VASP agreed within 0.05 eV on a centre and 1 point on a share nine times in ten, but another choice of orbitals often changes a share by 10 to 60% of itself, and typically moves a centre by 0.1 eV, or by 0.3 for an early metal's d and 0.7 for a metal's p."}, "notes": ["Our DFT code projects the states on free atoms' orbitals, made orthogonal by Löwdin's method, and our own script averages over energy, so counts and shares are approximate.", "A shell's centre is the mean energy of the middle 80% of its filled states, over all its element's atoms, and its marks are the means around their 10% and 90% points. Its count includes its share of the bonds, so a formally empty shell has one too.", "In our tests against measurement (in arXiv:1505.05245 and arXiv:2007.11150), r²SCAN put the d states of Zn and Cd 1.6 to 3.2 eV too high.", "Energies are from the Fermi level, and states are counted down to −17 eV. A shell may have gaps between its marks, so its centre is a mean and needn't be a level. Weight in a distant band can pull a mark far out, and the centre too.", "Densities of states are of both spins, and are converged to about 5%, except beside narrow peaks and in dips. Those at the Fermi level are averaged over about 0.1 eV, so beside a steep edge they take in its tail.", "The rest of the states lies in shells that aren't named, such as most elements' outer s, or in no orbital, as between the atoms. Most metals' empty p shells aren't projected on, so their neighbours' counts and shares take in part of that weight.", "The d shells of Y and Sc are wide enough to take in part of the neighbours' states, so their weight in the filled states and at the Fermi level can be too high."], "structure": {"cell": {"a": 6.903}, "sites": [["Y", "4a", 0, 0, 0], ["Sc", "4b", 0.5, 0.5, 0.5], ["Zn", "4c", 0.25, 0.25, 0.25], ["Ga", "4d", 0.75, 0.75, 0.75]], "relaxed_in": "r²SCAN", "starting_structure": "a calculated one from the Alexandria database"}, "values": {"filled_shells": {"Y 4d": {"electrons_per_atom": 2.5, "centre_eV": -2.13, "lower_mark_eV": -5.6, "upper_mark_eV": -0.3}, "Sc 3d": {"electrons_per_atom": 1.9, "centre_eV": -1.52, "lower_mark_eV": -5.0, "upper_mark_eV": -0.1}, "Zn 3d": {"electrons_per_atom": 9.9, "centre_eV": -7.4, "lower_mark_eV": -7.5, "upper_mark_eV": -7.3}, "Ga 4s": {"electrons_per_atom": 1.3, "centre_eV": -6.49, "lower_mark_eV": -7.7, "upper_mark_eV": -4.0}, "Ga 4p": {"electrons_per_atom": 2.7, "centre_eV": -2.09, "lower_mark_eV": -4.8, "upper_mark_eV": -0.8}}, "states_at_the_fermi_level_per_eV_per_atom": 0.64, "mean_states_per_eV_per_atom_in_ranges_from_the_fermi_level": {"−1.5 to 0 eV": 0.57, "−0.3 to 0 eV": 0.67, "0 to 0.3 eV": 0.56, "0 to 1.5 eV": 0.89}, "shares_at_the_fermi_level_percent": {"Sc 3d": 47, "Y 4d": 36, "Ga 4p": 3, "Ga 4s": 1, "Zn 3d": 1, "the rest": 12}, "states_at_the_fermi_level_per_eV_per_atom_of_its_element": {"Y 4d": 0.92, "Sc 3d": 1.18, "Zn 3d": 0.015, "Ga 4s": 0.028, "Ga 4p": 0.082}}, "ground_state": {"method": "r²SCAN", "program": "our DFT code", "energy_above_hull_meV_per_atom": 55, "magnetic_order": "none"}, "notes_on_the_results": {"notes": ["Within 1.5 eV of the Fermi level the density of states, per eV and atom and averaged over about 0.1 eV, is highest (1.62) at +1.45 eV. Within 1.5 eV of the Fermi level it is lowest (0.33) at +0.60 eV."]}, "run_times": {"this_property": ["Our DFT code, r²SCAN single point with density of states (4 atoms, 9×9×9 k-mesh, 17×17×17 k-mesh for the density of states): 18 s on 4 vCPUs (AMD EPYC)."]}}